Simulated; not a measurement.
{"formula": "SrCa2Te3", "space_group": "Immm", "property": "point defect", "of": {"defect": "La on Sr's site"}, "method": {"name": "r²SCAN+rVV10 supercell at one k-point, searched from several starting structures in PBEsol, corrected for its size, and set against HSE06's band edges", "program": "VASP 6.6.1, with our DFT code for the band edges and the permittivity, and pydefect 0.10.1 for the correction"}, "notes": ["Charges from +1 to −3 were calculated, in a supercell of 48 atoms whose images lie 11.2 Å apart. There, at one mean-value k-point, away from Γ, VASP relaxed 19 defect structures with PBEsol, and then, with r²SCAN+rVV10, the best at each charge that the defect held. A relaxation stops, often at its first step in the second functional, once it is predicted to gain under 4 meV more in the first or 8 meV in the second, and that gain is counted. One that runs out of steps may have up to 50 meV left. The size correction (after Kumagai and Oba) uses a static permittivity of 11.0 to 11.6 by axis.", "Only the nearest neighbours are listed, so longer bonds may be left out.", "The remaining notes are on the crystal's structure and ground state.", "The gap in r²SCAN+rVV10 is typically 20 to 30% too narrow, by our tests.", "With spin–orbit coupling a gap in r²SCAN+rVV10 is usually too narrow, so it needn't be nearer the real one than the gap without."], "caution": "Some of these results are doubtful; see the notes after them.", "values": {"host_band_gap_eV": 2.33, "stable_charges": [1, 0], "further_charges_may_be_stable": true, "transition_levels": [{"charges": "+1/0", "above_valence_band_eV": null, "below_conduction_band_eV": null}], "formation_energy_with_fermi_level_at_valence_band_top_eV": {"+1": -1.73, "0": null}, "formation_energy_with_fermi_level_in_mid_gap_eV": -0.56, "growth_for_these_energies": {"favours_the_defect": "most", "chemical_potentials_from_elements_at_0_K_eV": {"La": -0.03, "Sr": -0.42}, "in_equilibrium_with": ["the phases into which the crystal would decompose, in its place", "solid SrTe from the Materials Project", "solid LaTe from the Materials Project"]}, "unpaired_electrons": {"+1": 0, "0": 1}}, "structure": {"cell": {"a": 4.561, "b": 6.472, "c": 13.688}, "sites": [["Sr", "2a", 0, 0, 0], ["Ca", "4i", 0, 0, 0.3345], ["Te", "2d", 0.5, 0, 0.5], ["Te", "4j", 0.5, 0, 0.1738]], "relaxed_in": "r²SCAN+rVV10", "starting_structure": "a calculated one from the Alexandria database"}, "ground_state": {"method": "r²SCAN+rVV10", "program": "our DFT code", "energy_above_hull_meV_per_atom": 11, "magnetic_order": "none"}, "notes_on_the_results": {"notes": ["Aligned by the mean electrostatic potential, HSE06's valence-band top lies 0.24 eV below r²SCAN+rVV10's, and its conduction-band bottom 0.16 eV above r²SCAN+rVV10's, whose gap is 1.92 eV with the supercell's settings. These values leave out spin–orbit coupling, which narrows the ground state's gap by 0.27 eV. Unless it is said below, a deep level stays put while those edges move, so its depth changes by that edge's shift.", "At a charge of 0 the electron has a wide orbital made of the band's own states, so that electron's energy is counted from the conduction-band bottom, and moves with it from r²SCAN to HSE06.", "At a charge of +1, it has 6 Te at 3.18 to 3.22 Å, where Sr had 6 Te at 3.24 to 3.30 Å. At a charge of 0, with one unpaired electron and 31% of the atoms' spin on one La, it has 6 Te at 3.19 to 3.23 Å, where Sr had 6 Te at 3.24 to 3.30 Å.", "These energies put the crystal 11 meV per atom above its competing phases of other formulas, which is within the functional's error, so it is taken as level with them, which narrows the chemical potentials' range or fixes them.", "Where La has a partly filled d or f shell, its levels are less sure, since r²SCAN misplaces such a shell. At a charge of −1 the extra electrons spread widely from each of the search's usual starting structures that settled in PBEsol, whose conduction band lies too low. So four distorted starting structures were relaxed again at a k-point where that band lies 0.68 eV higher. None gave a settled structure with those electrons localised in the gap. A DX centre isn't ruled out.", "At a charge of 0 the electron settles on La, whose empty 4f levels r²SCAN puts too low, so that charge's energy and levels aren't settled.", "These numbers aren't settled, and are only for information. With the Fermi level at the valence-band top, the formation energy came out at 0.51 eV at a charge of 0. Counted from the valence-band top, the runs put the level (+1/0) at 2.24 eV.", "With the Fermi level at the valence-band top, the formation energy is 2.98 eV at a charge of −1 and 5.70 eV at −2. By these runs those charges are never stable, and in a larger cell the defect may not keep them.", "With the Fermi level less than 1.73 eV above the valence-band top its energy is below zero, so it would form until it had pushed the Fermi level back."], "on_the_method": {"known_error": "Twenty donors' levels were 0.15 eV from measured ones on average, but the seven deeper than 0.1 eV were 0.4 off and the worst 1.4; formation energies were 0.5 eV off for Schottky and Frenkel pairs, nearly all in halides, and a like calculation of neutral oxygen vacancies was 0.8 eV off."}}, "run_times": {"this_property": ["Our DFT code, r²SCAN single point, 2 runs (6 atoms): 6 s (48 k-points) and 11 s (192 k-points) on 4 vCPUs (AMD EPYC).", "Our DFT code, r²SCAN single point with band energies, 3 runs (6 atoms, 48 k-points): from 11 s (bands at 18 k-points) to 15 s (bands at 38 k-points) on 4 vCPUs (AMD EPYC), summing to 39 s.", "Our DFT code, HSE06 single point with band energies (6 atoms, 48 k-points, bands at 2 k-points): 47 s on 16 vCPUs (Intel Xeon).", "Our DFT code, r²SCAN single point with band energies (6 atoms, 135 k-points, bands at 4 k-points): 7 s on 4 vCPUs (Intel Xeon).", "Our DFT code, r²SCAN DFPT Γ-point phonons, permittivity and Born charges with their ground state (6 atoms, 72 k-points, further k-points of its own for the field's response): 32 s on 16 vCPUs (Intel Xeon).", "pydefect, finite-size charge corrections, 20 runs: 1 to 3 s each on 4 vCPUs (AMD EPYC), summing to 47 s.", "Its runs, timed or not, include those on the perfect crystal, and any on an element, but not those behind its hull of competing phases."]}}